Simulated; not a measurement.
{"formula": "Sr2Cu3O5", "space_group": "Cmmm", "property": "barrier to an ion's migration", "of": {"ion": "Sr", "charge": 2, "mechanism": "vacancy", "path": "the easiest that leads in all three directions"}, "method": {"name": "r²SCAN in a supercell, on paths from nudged elastic bands in the learned potential PET-OMat", "program": "The DFT code, with UPET 0.3.1 and ASE 3.30 for the paths", "known_error": ""}, "notes": ["The barrier is the least energy, above the lowest form of one isolated vacancy, at which the hops that were found join into one network in three directions. The energy to make the vacancy, its binding to other defects, and zero-point motion are left out.", "The supercell has 80 atoms and repeats every 10.5 Å, with the crystal's lattice held. The vacancy is made by removing Sr²⁺, against a uniform background charge, so no polaron goes with it.", "The potential's own figures and the size corrections come from structures that the learned potential PET-OMat relaxed and DFT didn't. The potential was trained on PBE, and has no notion of charge.", "Each energy has its own size correction, for the strain between the defect and its periodic copies, which the potential finds in a cell of 320 atoms. By a sum over point charges, the charge's interaction with its copies makes the barrier too high by about 2.6 eV divided by the static permittivity, which wasn't calculated.", "The search follows a limited number of forms and hops, and can miss a lower path.", "Fixed settings of the search for hops, unless a run says otherwise: BFGS relaxes the defect's forms to 0.015 eV/Å or for 150 steps, whichever comes first. Each hop is first relaxed halfway along, in up to 5 of the roomiest ways past the atoms in between. Only hops that may bear on a barrier, and a few more, get a band, by one of those ways. Another way gets one only if its middle lies below that band's top, so a lower way can be missed. A band starts with 5 to 9 images between its ends, and has springs of 1 eV/Å² and the improved tangent. FIRE moves it to 0.3 eV/Å or for 25 steps, and then, with its top image climbing and looser limits for the others, to 0.04 eV/Å or for 80 steps. A band that passes a resting place is split there. A top image that hasn't settled is then moved on its own, by BFGS. A hop is given up if its ends relax to other places, if over 0.12 eV/Å is left on its top image, or if an atom jumps over 2.2 Å between images. In a larger cell BFGS relaxes each form and saddle to 0.01 eV/Å or for 110 steps, with a saddle kept from moving along its unstable mode, or along its band if none is found. It counts as lost there if its fastest atom's distance to one of its 4 nearest neighbours changes by over 0.3 Å. Any band still running 120 minutes into the search is stopped, and so is any relaxation at 180 minutes.", "Fixed settings of the denser bands in PET-OMat: up to 12 hops that still have no saddle, and may decide the easiest path or the barrier that was asked for, get such bands from two starts, and keep the lower. Those have 7 to 35 images between their ends, whatever number the run has set, and springs of 5 eV/Å². FIRE moves them whole for up to 250 steps, and only then do their top images climb, by BFGS. They are given up 220 minutes into the search, and in this potential the search's other two limits on time are 180 minutes longer than usual.", "Fixed settings of DFT's correction of a hop: it takes up to 10 quasi-Newton steps, which start from the potential's force constants and move no atom over 0.2 Å. They end once the next is predicted to change the energy by under 0.02 eV, or 0.06 after the last that is allowed, and that change is added. A saddle whose first forces reach 0.15 eV/Å (rms) is also tested by a step off it, if any step is left.", "The remaining notes are on the crystal's structure and ground state.", "r²SCAN can choose the wrong magnetic order, or give one to a crystal that really has none."], "caution": "Some of these results are doubtful; see the notes after them.", "structure": {"cell": {"a": 3.916, "b": 19.346, "c": 3.473}, "sites": [["Sr", "4i", 0, 0.1017, 0], ["Cu", "2c", 0.5, 0, 0.5], ["Cu", "4j", 0, 0.3009, 0.5], ["O", "2d", 0, 0, 0.5], ["O", "4j", 0, 0.203, 0.5], ["O", "4j", 0, 0.3998, 0.5]], "relaxed_in": "r²SCAN", "starting_structure": "a calculated one from the Materials Project"}, "values": {"barrier_in_all_three_directions_eV": 4.01, "hops_calculated_in_DFT": [{"between": "two Sr sites", "length_Å": 6.06, "direction": "in the ab plane", "saddle_above_the_lowest_form_eV": 4.01}], "neighbours_of_the_moving_ion": {"at_the_limiting_saddle": "4 O at 2.45 Å and 4 Cu at 2.70 Å", "nearest_other_atom_there": "O at 3.49 Å", "nearest_O_there_had_they_not_moved": "2.17 to 2.21 Å", "nearest_O_when_it_is_on_its_lattice_site": "8 at 2.62 Å"}, "size_correction_in_the_barrier_eV": -0.26, "by_the_learned_potential_alone": {"barrier_in_all_three_directions_eV": 3.7, "energies_along_the_limiting_hop_without_size_correction_eV": [0.0, 0.53, 1.87, 3.11, 3.67, 3.96, 3.6, 3.04, 1.77, 0.46, 0.0], "limiting_hop_bows_by_Å": 0.4}}, "ground_state": {"method": "r²SCAN", "program": "dft", "energy_above_hull_meV_per_atom": 7, "magnetic_order": "antiferromagnetic"}, "notes_on_the_results": {"notes": ["The path also needs 2 other kinds of hop, with lower saddles, which this calculation left to the potential. The search tries no hop longer than 6.3 Å, and the 4.01 eV hop is nearly that long, so it may have missed a lower path.", "The supercell's net moment is 0.0 μB with the vacancy at rest, and 0.0 at the saddle. Each was started from one pattern of spins, and other states of the spins or orbitals, which weren't searched, could shift the barrier.", "On the potential's vacancy and saddle, r²SCAN found forces of 0.17 eV/Å (rms). Relaxing them in r²SCAN moved atoms by up to 0.08 Å. That took 1 step for the vacancy and 1 step for the saddle.", "Of 7 candidate hops, the potential has a finished band for 4. The search dropped 3 of the 7 beforehand, for lying over about 5 eV halfway or for sliding to another resting place. With no correction for the cell's size, it has the limiting hop's top at 3.96 eV. The lowest hops that this calculation left to the potential are one of 3.93 Å along b, with its top at 2.51 eV; one of 3.92 Å along a, at 2.53 eV; one of 3.47 Å along c, at 2.61 eV.", "The easiest path, which crosses the crystal along a, takes 2.55 eV, by a calculation that rests partly on structures which only the potential relaxed.", "The potential's own barrier is rough, as any over 3 eV is, since a potential learns few cells that are so squeezed. To the potential this lattice is squeezed, with a mean pressure of 3.8 GPa, which can shift its own values. PET-OMat takes no spins as input, and learned mostly from parallel ones.", "In the supercell the potential has 2.53 eV for the saddle that limits its own easiest path, and on the same structures, with no atom moved, a second potential, MACE-MPA-0, has 2.32 eV.", "The remaining notes are on the crystal's structure and ground state.", "Learned potentials relaxed some other structures of this formula and put them higher, and DFT didn't calculate them, so one may still be lower.", "Without a U, the gap in r²SCAN of a compound with moments on an open d shell can be several times too narrow."]}, "run_times": {"this_property": ["The learned potential PET-OMat, relaxations and nudged elastic bands for a vacancy's hops, then single points of the smaller cell in MACE-MPA-0 (79 atoms, at least 4 paths, minima and saddles relaxed again with 319 atoms): 3.2 min on 16 vCPUs (AMD EPYC).", "The learned potential PET-OMat, finite-difference Hessian to precondition DFT's steps, 2 runs (79 atoms): 51 to 72 s each on 4 vCPUs.", "r²SCAN single point, 5 runs (79 atoms, 8 k-points, spin-polarised, charged cell): 56 to 74 s each on 16 vCPUs (AMD EPYC), summing to 5.5 min.", "Together these used 2.5 vCPU-hours."]}}